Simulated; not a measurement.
{"formula": "CsNaSnF6", "space_group": "Pbcn", "property": "Bader charges", "method": {"name": "r²SCAN, with Bader's analysis of the density", "program": "our DFT code", "known_error": "In our tests on over 100 crystals, our DFT code's and VASP's mean charges of an element differed by 0.01 e in the median, and by about 0.3 e at most, in perchlorates, where our DFT code's match a calculation with all the electrons."}, "notes": ["A Bader charge is not an oxidation state: in a salt it's usually smaller, and in an alloy it also counts how the atoms share the space.", "Our own script averages the atoms' charges, and gives any maximum of the density on a bond between two like atoms of a non-metal or metalloid to those atoms.", "The values leave out spin–orbit coupling.", "The remaining notes are on the crystal's structure and ground state.", "The gap of a halide in r²SCAN is typically 25 to 35% too narrow, by our tests."], "values": {"mean_charges_e": {"Cs": 0.94, "Na": 0.91, "Sn": 2.83, "F": -0.78}, "mean_basin_volumes_Å3": {"Cs": 35.0, "Na": 8.2, "Sn": 9.3, "F": 16.8}}, "structure": {"cell": {"a": 8.306, "b": 13.383, "c": 11.128}, "sites": [["Cs", "4c", 0, 0.0679, 0.25], ["Cs", "4c", 0, 0.6136, 0.25], ["Na", "8d", 0.2482, 0.358, 0.0733], ["Sn", "8d", 0.2492, 0.3604, 0.4261], ["F", "8d", 0.0193, 0.3787, 0.4625], ["F", "8d", 0.0199, 0.1562, 0.8899], ["F", "8d", 0.2038, 0.0028, 0.9825], ["F", "8d", 0.2159, 0.2191, 0.3803], ["F", "8d", 0.2145, 0.414, 0.2625], ["F", "8d", 0.2205, 0.1888, 0.0931]], "relaxed_in": "r²SCAN", "starting_structure": "a measured one from the Crystallography Open Database"}, "ground_state": {"method": "r²SCAN", "program": "our DFT code", "energy_above_hull_meV_per_atom": 0, "magnetic_order": "none"}, "run_times": {"this_property": ["Our DFT code, r²SCAN single point with Bader charges (72 atoms, 36 k-points): 62 s on 16 vCPUs (Intel Xeon)."]}}